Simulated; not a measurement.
{"formula": "BaBiO2(NO3)", "space_group": "Cm", "property": "elastic stiffness", "method": {"name": "r²SCAN, from the stresses under small strains with the atoms relaxed, at 0 K", "program": "dft", "known_error": "In our tests of r²SCAN on semiconductors and insulators without moments, the bulk modulus was typically 6% from the measured one (167 crystals), and the shear modulus 4%, mostly too high (57)."}, "notes": ["The values leave out spin–orbit coupling."], "caution": "Some of these results are doubtful; see the notes after them.", "structure": {"cell": {"a": 5.741, "b": 15.434, "c": 6.007, "beta": 90.62}, "sites": [["Ba", "4b", 0, 0.1521, 0], ["Bi", "4b", -0.0065, 0.3138, 0.4985], ["N", "2a", 0.4594, 0, 0.0297], ["N", "2a", 0.9763, 0, 0.5332], ["O", "2a", 0.0717, 0, 0.7238], ["O", "2a", 0.2788, 0, 0.1454], ["O", "4b", 0.0472, 0.4293, 0.972], ["O", "4b", 0.2421, 0.2496, 0.7216], ["O", "4b", 0.2443, 0.2515, 0.2758], ["O", "4b", 0.4291, 0.4295, 0.4418]], "relaxed_in": "r²SCAN", "starting_structure": "a calculated one from the Alexandria database"}, "values": {"bulk_modulus_GPa": null, "shear_modulus_GPa": null, "young_modulus_GPa": null, "poisson_ratio": null, "elastically_stable": null, "elastic_constants_GPa": null, "density_g_per_cm3": 5.5}, "ground_state": {"method": "r²SCAN", "program": "dft", "energy_above_hull_meV_per_atom": 0, "magnetic_order": "none"}, "notes_on_the_results": {"notes": ["A strain of about 1% moves atoms by up to 1.03 Å, too far for the stresses to be taken as linear in it, so there are no reliable elastic constants. The crystal is very soft along that motion, or unstable. Atoms of the site O3, counting that element's sites in the structure's order, move furthest, one of them roughly along [210], under the strain ε₂ = −1%, ε₄ = +1.5% (x along a and y in the plane of a and b).", "A linear fit to the stresses all the same gives, in GPa, C₁₁ = 99.0, C₁₂ = 19.0, C₁₃ = 18.4, C₂₂ = 41.2, C₂₃ = 19.8, C₃₃ = 75.4, C₄₄ = 8.2, C₅₅ = 12.4, C₆₆ = 16.9, C₁₅ = −2.1, C₂₅ = 0.5, C₃₅ = 1.5, C₄₆ = 5.7 (atoms relaxed under strains of about 1%, x along a and y in the plane of a and b). Hill's mean of those gives a bulk modulus of 34.6 GPa and a shear modulus of 15.1 GPa. These numbers may be far off, and don't count as results.", "The remaining notes are on the crystal's structure and ground state.", "Without spin–orbit coupling, a wide gap in r²SCAN of an oxide of Bi is typically within about 10% of the measured edge of absorption."]}, "run_times": {"this_property": ["r²SCAN relaxation in a fixed cell for the elastic constants, 8 runs (16 atoms, 72 k-points): from 24 s (6 steps) to 75 s (16 steps) on 16 vCPUs (AMD EPYC), summing to 5.4 min."]}}